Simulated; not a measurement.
{"formula": "CsYGeS4", "space_group": "P2_1/m", "property": "effective masses", "method": {"name": "r²SCAN+rVV10 without spin–orbit coupling or phonons, as the bare bands' conductivity masses, averaged over each edge's carriers at 300 K", "program": "The DFT code and BoltzTraP2 26.3.1", "known_error": "In our tests against HSE06 with spin–orbit coupling, r²SCAN's mean masses were 8% off for the electrons of 12 semiconductors and 13% off for the holes of nine, which were mostly too light."}, "notes": ["A carrier's mass is the harmonic mean over directions.", "The distance to the next band is the least at one k-point, among the states within 0.1 eV of the edge.", "Values are capped at 50 mₑ. A heavier mass is only rough, and the interpolation's noise can make it far too light.", "Coordinates of k are in the reciprocal axes of the conventional cell.", "The remaining notes are on the crystal's structure and ground state.", "The gap in r²SCAN+rVV10 is typically 20 to 30% too narrow, by our tests."], "caution": "The crystal's structure or ground state is in some doubt; see the notes after the results.", "structure": {"cell": {"a": 6.408, "b": 6.709, "c": 9.329, "beta": 109.15}, "sites": [["Cs", "2e", 0.2446, 0.25, 0.4416], ["Y", "2e", 0.2736, 0.25, 0.9521], ["Ge", "2e", 0.7181, 0.25, 0.8357], ["S", "2e", 0.9151, 0.25, 0.6841], ["S", "2e", 0.9375, 0.25, 0.0725], ["S", "4f", 0.486, 0.505, 0.8031]], "relaxed_in": "r²SCAN+rVV10", "starting_structure": "a calculated one from the Alexandria database"}, "values": {"electron_mass_mₑ": 0.91, "electron_masses_by_direction_mₑ": {"along b": 0.44, "along a": 1.0, "normal to the ab plane": 41}, "electron_density_of_states_mass_mₑ": 2.0, "effective_density_of_conduction_states_at_300_K_per_cm3": 6.9e+19, "conduction_bottom_at": "zone-boundary point k = (0.5, 0, 0)", "distance_to_the_next_conduction_band_eV": 0.33, "hole_mass_mₑ": 1.2, "hole_masses_by_direction_mₑ": {"along b": 0.42, "along a": 7.7, "normal to the ab plane": "over 50"}, "hole_density_of_states_mass_mₑ": 3.3, "effective_density_of_valence_states_at_300_K_per_cm3": 1.5e+20, "valence_top_at": "Γ", "distance_to_the_next_valence_band_eV": 0.31}, "ground_state": {"method": "r²SCAN+rVV10", "program": "dft", "energy_above_hull_meV_per_atom": 10, "magnetic_order": "none"}, "notes_on_the_results": {"notes": ["Holes, whose edge lies at Γ: 0.42 mₑ along b, 7.66 along a and 66 normal to the ab plane, with a harmonic mean of 1.18. Their density-of-states mass, with all bands and valleys, is 3.34 mₑ. At the edge's own wavevector, the next band lies 0.45 eV lower. Among the states within 0.1 eV of the edge, that vertical distance falls to about 0.31 eV.", "The remaining notes are on the crystal's structure and ground state.", "The crystal lies 10 meV per atom above another structure of this formula, one built by analogy with a form of CsSmGeS₄, in space group P2_12_12_1."]}, "run_times": {"this_property": ["r²SCAN+rVV10 single point with band energies, 6 runs (14 atoms, 24 k-points): from 11 s (bands at 48 k-points) to 45 s (bands at 320 k-points) on 16 vCPUs (Intel Xeon), summing to 2.5 min.", "BoltzTraP2, band interpolation and Boltzmann transport (14 atoms, 4 bands, 706 irreducible k-points): 22 s on 4 vCPUs (AMD EPYC).", "Together these used 42 vCPU-minutes."]}}